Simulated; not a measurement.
{"formula": "KAl(NH2)4", "space_group": "C222_1", "property": "band gap", "method": {"name": "HSE06, without phonons or spin–orbit coupling, but for the values that name the coupling", "program": "dft", "known_error": "In our tests on crystals other than halides to which it gave 4 to 6 eV, HSE06 missed 14 measured band gaps by 0.4 eV on average, nearly always too narrow, and 28 edges of absorption by as much, either way."}, "notes": ["Coordinates of k are in the reciprocal axes of the conventional cell."], "caution": "The crystal's structure or ground state is in some doubt; see the notes after the results.", "structure": {"cell": {"a": 5.774, "b": 10.014, "c": 9.762}, "sites": [["K", "4b", 0, 0.2428, 0.25], ["Al", "4a", 0.4462, 0, 0], ["N", "8c", 0.1537, 0.3637, 0.96], ["N", "8c", 0.2533, 0.0173, 0.8501], ["H", "8c", 0.08, 0.0278, 0.8601], ["H", "8c", 0.1095, 0.2711, 0.9276], ["H", "8c", 0.1975, 0.1456, 0.514], ["H", "8c", 0.2126, 0.4786, 0.744]], "relaxed_in": "r²SCAN", "starting_structure": "a calculated one from the Open Quantum Materials Database"}, "values": {"band_gap_eV": 4.43, "gap_type": "indirect", "valence_top_at": "zone-boundary point k = (0, 1, 0)", "conduction_bottom_at": "Γ", "least_direct_gap_eV": 4.63, "least_direct_gap_at": "Γ", "band_gap_with_spin_orbit_eV": 4.43}, "ground_state": {"method": "r²SCAN", "program": "dft", "energy_above_hull_meV_per_atom": 0, "band_gap_eV": 3.48, "magnetic_order": "none"}, "notes_on_the_results": {"notes": ["Spin–orbit coupling doesn't change the gap in r²SCAN on this structure, and so is taken not to change HSE06's.", "The remaining notes are on the crystal's structure and ground state.", "Learned potentials relaxed some other structures of this formula and put them higher, and DFT didn't calculate them, so one may still be lower."]}, "run_times": {"this_property": ["HSE06 single point with band energies (28 atoms, 24 k-points, bands at 3 k-points): 20 s on 16 vCPUs (Intel Xeon).", "r²SCAN+SOC single point with band energies (28 atoms, 32 k-points, with a search for the band edges over many further k-points): 26 s on 16 vCPUs (Intel Xeon).", "Together these used 12 vCPU-minutes.", "Of these, the runs added for a study of the band edges with spin–orbit coupling (methods run: r²SCAN+SOC) used 6.9 vCPU-minutes.", "A calculation may also rest on runs that weren't added for it."]}}